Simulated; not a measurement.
{"formula": "Ca4SbAsO", "space_group": "I4mm", "property": "dielectric response", "method": {"name": "r²SCAN perturbation theory, at 0 K", "program": "dft", "known_error": "In our tests against measurements, in r²SCAN, electronic permittivities of main-group and closed-shell compounds were typically 4% too high (65 crystals), and static ones under 20 were 4% off (85, mostly measured at room temperature)."}, "notes": ["The indices and the reflectance, at normal incidence, hold well below the gap and above the vibrations, and the polarisability is by Clausius and Mossotti's relation. A single permittivity is a mean over directions, and the single index and the reflectance follow from the mean electronic permittivity. The principal indices are listed lowest first, and the birefringence is their spread.", "Tensors have x along a and y in the plane of a and b, and a Born tensor is that of the atom at its site's listed position, with a row for each direction of the field. An element's sites are numbered in the structure's order.", "The listed frequencies are harmonic, at Γ and transverse, with each degenerate set given once. Stability away from Γ wasn't calculated.", "The static permittivity is for a cell that keeps its shape, so it leaves out any part from a piezoelectric strain.", "The values leave out spin–orbit coupling.", "The remaining notes are on the crystal's structure and ground state.", "The gap in r²SCAN is typically 20 to 30% too narrow, by our tests.", "With spin–orbit coupling a gap in r²SCAN is usually too narrow, so it needn't be nearer the real one than the gap without."], "caution": "Some of these results are doubtful; see the notes after them.", "structure": {"cell": {"a": 4.594, "c": 16.121}, "sites": [["Ca", "2a", 0, 0, 0], ["Ca", "2a", 0, 0, 0.3458], ["Ca", "4b", 0, 0.5, 0.1581], ["Sb", "2a", 0, 0, 0.8026], ["As", "2a", 0, 0, 0.5286], ["O", "2a", 0, 0, 0.1462]], "relaxed_in": "r²SCAN", "starting_structure": "a calculated one, made by putting other elements into a structure from the Materials Project or the Crystallography Open Database and relaxing it with the learned potential PET-OMat"}, "values": {"static_permittivity": 18.4, "electronic_permittivity": 7.23, "ionic_permittivity": 11.1, "refractive_index": 2.69, "principal_refractive_indices": [2.639, 2.713, 2.713], "birefringence": 0.074, "reflectance_below_the_gap": 0.21, "electronic_polarisability_Å3_per_formula_unit": 27.4, "static_permittivity_tensor": [[19.9, 0, 0], [0, 19.9, 0], [0, 0, 15.3]], "electronic_permittivity_tensor": [[7.36, 0, 0], [0, 7.36, 0], [0, 0, 6.97]], "born_charges_e": [{"site": "Ca1", "mean": 2.38, "tensor": [[2.4, 0, 0], [0, 2.4, 0], [0, 0, 2.33]]}, {"site": "Ca2", "mean": 2.26, "tensor": [[2.38, 0, 0], [0, 2.38, 0], [0, 0, 2.01]]}, {"site": "Ca3", "mean": 2.27, "tensor": [[2.6, 0, 0], [0, 1.94, 0], [0, 0, 2.26]]}, {"site": "Sb", "mean": -2.93, "tensor": [[-2.98, 0, 0], [0, -2.98, 0], [0, 0, -2.85]]}, {"site": "As", "mean": -3.11, "tensor": [[-3.03, 0, 0], [0, -3.03, 0], [0, 0, -3.27]]}, {"site": "O", "mean": -3.12, "tensor": [[-3.31, 0, 0], [0, -3.31, 0], [0, 0, -2.74]]}], "infrared_active_frequencies_cm-1": [91, 112, 132, 142, 150, 154, 177, 247, 253, 327, 378], "permittivity_that_each_adds": [0.0, 5.2, 0.7, 0.0, 1.69, 0.02, 1.5, 0.14, 0.5, 0.42, 0.98], "other_optical_frequencies_cm-1": [146], "highest_polar_longitudinal_frequency_cm-1": 422}, "ground_state": {"method": "r²SCAN", "program": "dft", "energy_above_hull_meV_per_atom": 1, "magnetic_order": "none"}, "notes_on_the_results": {"notes": ["The k-mesh may be coarse for the vibrations. It wasn't refined further, since a small error in their forces would change the static permittivity by under 4%.", "Of the 11.1 that the ions add to the mean permittivity, 5.20 comes from the vibration at 112 cm⁻¹ (kinetic energy 72% Ca and 23% As), 1.69 from that at 150 cm⁻¹ (76% Ca and 13% Sb) and 1.50 from that at 177 cm⁻¹ (61% As and 38% Ca). The polar vibrations' mean frequency, weighted by what each adds and taken over inverse squares, is 137 cm⁻¹.", "The lowest optical vibration's kinetic energy is 47% Sb, 37% As and 15% Ca, and the highest one's 79% O and 21% Ca."]}, "run_times": {"this_property": ["r²SCAN DFPT Γ-point phonons, permittivity and Born charges with their ground state (7 atoms, 100 k-points, 600-point k-mesh for the density and further k-points of its own for the field's response): 48 s on 16 vCPUs (AMD EPYC)."]}}